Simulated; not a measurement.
{"formula": "Rb3KMg2H8", "space_group": "P-3m1", "property": "effective masses", "method": {"name": "r²SCAN without spin–orbit coupling or phonons, as the bare bands' conductivity masses, averaged over each edge's carriers at 300 K", "program": "The DFT code and BoltzTraP2 26.3.1", "known_error": "We have no test on bands as narrow as its holes', whose masses depend strongly on the functional, and whose real carriers often hop as small polarons, while in our tests the electrons' masses of 12 semiconductors were 8% off HSE06's."}, "notes": ["A carrier's mass is the harmonic mean over directions.", "The distance to the next band is the least at one k-point, among the states within 0.1 eV of the edge.", "The remaining notes are on the crystal's structure and ground state.", "The gap in r²SCAN is typically 20 to 30% too narrow, by our tests."], "values": {"electron_mass_mₑ": 0.65, "electron_masses_by_direction_mₑ": {"in the ab plane": 0.72, "along c": 0.54}, "electron_density_of_states_mass_mₑ": 1.3, "effective_density_of_conduction_states_at_300_K_per_cm3": 3.9e+19, "conduction_bottom_at": "M", "distance_to_the_next_conduction_band_eV": 0.32, "hole_mass_mₑ": 3.4, "hole_masses_by_direction_mₑ": {"in the ab plane": 5.2, "along c": 2.0}, "hole_density_of_states_mass_mₑ": 3.4, "effective_density_of_valence_states_at_300_K_per_cm3": 1.6e+20, "valence_top_at": "Γ", "distance_to_the_next_valence_band_eV": 0.23}, "structure": {"cell": {"a": 6.377, "c": 8.082}, "sites": [["Rb", "1a", 0, 0, 0], ["Rb", "2d", "1/3", "2/3", 0.3467], ["K", "1b", 0, 0, 0.5], ["Mg", "2d", "1/3", "2/3", 0.7958], ["H", "2d", "1/3", "2/3", 0.0186], ["H", "6i", 0.181, 0.819, 0.6995]], "relaxed_in": "r²SCAN", "starting_structure": "a calculated one from the Alexandria database"}, "ground_state": {"method": "r²SCAN", "program": "dft", "energy_above_hull_meV_per_atom": 42, "magnetic_order": "none"}, "run_times": {"this_property": ["r²SCAN single point with band energies (14 atoms, 36 k-points, bands at 31 k-points): 14 s on 4 vCPUs (Intel Xeon).", "r²SCAN single point with band energies, 4 runs (14 atoms, 36 k-points): from 8 s (bands at 219 k-points) to 26 s (bands at 172 k-points) on 16 vCPUs, summing to 53 s.", "BoltzTraP2, band interpolation and Boltzmann transport (14 atoms, 7 bands, 382 irreducible k-points): 5 s on 4 vCPUs (Intel Xeon).", "Together these used 15 vCPU-minutes."]}}